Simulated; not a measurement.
{"formula": "Er2CdS4", "space_group": "Fd-3m", "property": "the gap and the moments in a hybrid functional", "method": {"name": "a hybrid functional, starting from the crystal as relaxed in r²SCAN", "program": "dft", "settings": {"hybrid": "PBE0"}, "run_in": "PBE0", "as_run": ["The DFT code calculated the crystal as relaxed in r²SCAN, with no atom moved, in PBE0, which has 25% exact exchange at every range, with the rest of exchange and correlation from PBE."], "in_general": "Bands and any moments are made self-consistent in the hybrid from the ground state's magnetic order, with atoms held and without spin–orbit coupling. The less a crystal screens, the more exact exchange it needs. In our tests against 125 nonmagnetic solids' measured gaps, HSE06 was mostly nearer where PBE0 gave under 5 eV, which averaged 0.5 too wide. PBE0 was nearer above. Beyond 6.5 eV both fell short. The DFT code gives the levels and the moments, and our own scripts find the band edges among them.", "caveats": ["The 4f electrons of Er are held in the core, so these bands lack their levels, some of which may really lie inside a gap.", "Our PAW files hold the 4f electrons of Er in the core, as those of a trivalent ion, so its 4f moments and levels are left out unless a method treats that shell by name."]}, "notes": ["The DFT code calculated the crystal as relaxed in r²SCAN, with no atom moved, in PBE0, which has 25% exact exchange at every range, with the rest of exchange and correlation from PBE.", "The 4f electrons of Er are held in the core, so these bands lack their levels, some of which may really lie inside a gap."], "values": {"band_gap_by_PBE0_in_eV": 2.78}, "structure": {"origin_choice": 2, "cell": {"a": 11.155}, "sites": [["Er", "16c", 0, 0, 0], ["Cd", "8b", 0.375, 0.375, 0.375], ["S", "32e", 0.2425, 0.2425, 0.2425]], "relaxed_in": "r²SCAN", "starting_structure": "a measured one from the Crystallography Open Database"}, "notes_on_the_results": {"notes": ["Band gap (PBE0): 2.78 eV, direct, at Γ. r²SCAN's own gap is 1.58 eV, and direct."]}, "run_times": {"this_calculation": ["PBE0 single point with band energies (14 atoms, 3×3×3 k-mesh, bands at 1 k-point): 42 s on 16 vCPUs (AMD EPYC)."]}}